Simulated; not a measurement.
{"material": "amorphous Hf₆₀W₄₀ oxide", "nominal_atomic_percent": {"Hf": 17.65, "O": 70.59, "W": 11.76}, "how_its_cells_were_made": "The learned potential PET-MAD-S 1.6 cooled 6 melts of about 102 atoms (starting temperature 4400 to 4500 K) at 96 to 99 K/ps, with its pressure corrected to DFT's, to 45% of their starting temperature, and then to 300 K in a few ps. VASP, in r²SCAN+rVV10 without spin, then relaxed each glass's atoms and volume at 0 K. Springs kept the hot anions from pairing. So fast a quench leaves more disorder than a real glass has, and the composition may really crystallise or unmix.", "cell": "Number 6 of 6. One cell's values scatter about the glass's.", "atoms_in_the_cell": {"Hf": 18, "O": 72, "W": 12}, "structure": {"method": "A learned potential's quench, last relaxed in r²SCAN+rVV10 by our DFT code.", "cubic_cell_side_angstrom": 11.804, "positions_angstrom": {"Hf": [[9.15, 11.0, 11.76], [5.88, 4.74, 9.39], [8.18, 1.7, 9.28], [11.06, 3.26, 10.87], [3.77, 11.44, 6.27], [1.07, 1.56, 8.44], [7.59, 3.84, 0.48], [9.18, 1.22, 6.18], [2.52, 3.05, 11.63], [7.03, 3.47, 6.72], [8.43, 10.33, 8.19], [1.28, 1.65, 5.36], [3.5, 1.67, 2.92], [5.75, 6.81, 3.2], [7.03, 7.34, 8.04], [5.88, 0.96, 0.36], [6.72, 2.84, 3.51], [6.29, 9.24, 5.05]], "O": [[1.68, 2.71, 6.99], [0.92, 8.71, 10.07], [7.02, 0.87, 3.18], [3.0, 9.45, 5.88], [2.84, 1.01, 9.26], [7.03, 9.18, 8.78], [2.96, 0.65, 4.62], [5.49, 10.93, 5.52], [6.84, 7.73, 1.73], [8.5, 3.56, 2.48], [0.38, 10.99, 4.93], [4.22, 6.59, 1.66], [4.18, 3.5, 9.24], [5.44, 8.0, 6.69], [7.62, 9.91, 3.57], [6.31, 2.55, 1.47], [2.35, 3.21, 4.41], [5.77, 4.59, 11.48], [7.95, 5.95, 0.33], [7.59, 2.06, 11.23], [9.44, 7.67, 2.49], [1.85, 1.84, 1.55], [7.96, 8.98, 6.31], [8.77, 2.78, 7.51], [7.43, 2.01, 5.34], [7.34, 7.28, 4.45], [9.25, 0.25, 4.35], [4.57, 1.12, 7.42], [7.84, 4.45, 10.12], [0.14, 11.56, 8.81], [11.01, 4.03, 2.82], [9.75, 11.26, 1.88], [6.11, 4.88, 2.18], [4.84, 2.73, 3.93], [4.55, 0.53, 1.81], [7.91, 0.41, 7.59], [5.75, 0.61, 10.01], [11.35, 1.22, 6.62], [4.98, 8.44, 3.85], [5.67, 6.67, 9.3], [7.41, 11.5, 0.98], [4.16, 1.98, 11.31], [10.4, 8.57, 5.2], [9.97, 9.21, 9.0], [0.36, 9.46, 7.49], [8.56, 11.53, 9.91], [10.16, 2.01, 9.7], [6.41, 2.71, 8.59], [9.0, 6.76, 6.94], [7.68, 4.37, 4.71], [3.26, 4.9, 11.46], [2.77, 7.6, 8.18], [4.96, 3.64, 6.37], [9.92, 10.98, 6.73], [8.58, 9.15, 0.05], [0.7, 3.84, 0.66], [0.2, 1.73, 3.58], [3.6, 3.6, 1.8], [10.0, 3.04, 5.09], [1.13, 2.73, 10.15], [8.53, 6.85, 9.42], [6.86, 5.25, 7.59], [10.05, 6.98, 11.65], [9.82, 5.94, 4.51], [2.75, 5.29, 6.29], [11.05, 10.61, 11.14], [10.81, 1.82, 0.87], [1.76, 0.14, 6.89], [4.05, 10.23, 8.1], [4.52, 5.51, 4.27], [9.6, 4.15, 0.08], [10.75, 4.95, 9.76]], "W": [[8.29, 11.44, 2.96], [3.67, 4.29, 5.29], [4.52, 4.97, 1.03], [9.31, 5.74, 10.55], [3.77, 8.66, 7.3], [4.54, 1.68, 9.15], [11.78, 10.96, 6.61], [8.51, 7.62, 1.05], [9.04, 7.55, 5.38], [0.12, 2.61, 1.99], [9.47, 4.26, 3.95], [11.57, 9.85, 9.56]]}}, "density": {"method": "The volume that VASP's r²SCAN+rVV10 gave after the learned potential's quench.", "known_error": "It was 4% from the measured density (root mean square) in 45 oxide glasses and dense films.", "caution": "Some of these results are doubtful; see the notes after them.", "g_per_cm3": 6.63, "notes_on_the_results": {"caution": ["In this cell, 8.2% of the volume lies over 2.2 Å from any atom, where another cell of this glass has 2%. Such holes can put the density, the conductivity and the dielectric constants far under a dense film's."]}}, "thermal_conductivity": {"method": "Calculated by the harmonic theory of Allen and Feldman, in r²SCAN+rVV10 without spin, by our plane-wave PAW DFT code. That relaxed the cell's atoms again at its volume, to 0.003 eV/Å, and found its force constants by perturbation theory, at 500 eV and Γ. They were interpolated to 4×4×4 wavevectors, with the long-ranged forces of the Born charges. A mode's diffusivity sums its couplings to the others by the heat flux, and we gave that sum's delta function a Gaussian's standard deviation of 1.1 meV, which is four spacings of the lower half of the modes. The modes have Bose–Einstein statistics, and the structure is frozen at every temperature. Anharmonicity, the long free paths of sound waves, any electrons' heat and a film's interfaces are left out.", "known_error": "It usually reads low, and it failed its check on films. For about 55 bulk oxide glasses at room temperature, it gave a median 0.8 of the measured value, and 0.65 to 1.1 for eight in ten. About a quarter of those were measured as diffusivities, which we multiplied by our own heat capacities. For 19 oxide and nitride films the median was 0.8 too, but that range was 0.5 to 1.6, and it predicted the changes between one laboratory's films no better than assuming none. In–Zn and In–Ga–Zn oxides read 0.45 to 0.75, and no oxide of Hf or Zr could be checked. Other temperatures are nearly unchecked, and the cold values can be much lower still, as Si₃N₄'s was at 100 K.", "cautions": ["Some of these results are doubtful; see the notes after them."], "at_300_k_w_per_m_k": 0.456, "along_x_y_and_z_at_300_k_w_per_m_k": [0.413, 0.405, 0.55], "by_temperature_w_per_m_k": {"100 K": 0.242, "150 K": 0.317, "200 K": 0.376, "250 K": 0.421, "300 K": 0.456, "400 K": 0.503, "500 K": 0.531, "600 K": 0.548}, "notes_on_the_results": {"cautions": ["In this cell, some interpolated modes away from Γ are imaginary, and are left out."]}}, "dielectric_response": {"method": "Perturbation theory in r²SCAN+rVV10 by our DFT code, on a shifted 2×2×2 mesh, with the ions' part from the harmonic modes at Γ. One soft mode can dominate that part in a cell.", "known_error": "These weren't themselves checked against measurements. In 356 oxide cells both constants were a median 2% above those of a method in VASP, whose static constant erred by about 25% against measured oxides. That one was 1.6 to 1.8 times too high for five of nine films with much La or Zr, and only 0.4 to 0.6 of the four highest measured constants, those of Nb₂O₅, SrTa₂O₆, LaLuO₃ and a bismuth borate.", "electronic_dielectric_constant": 3.43, "static_dielectric_constant": 12.9, "mean_born_charges_e": {"Hf": 4.89, "O": -2.04, "W": 4.93}}, "run_times": ["r²SCAN+rVV10 relaxation, perturbation theory with a field and Allen–Feldman sums in our DFT code (102 atoms): 2,040 s on 16 vCPUs (AMD EPYC)."]}